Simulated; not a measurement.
{"formula": "BiScO3", "space_group": "C2/m", "property": "electric field gradients and quadrupole couplings", "method": {"name": "r²SCAN", "program": "dft", "known_error": "In our tests on 74 crystals, 83 quadrupole couplings of various elements lay typically 10% from the measured ones, and within 25% four times in five, though small ones can be far off."}, "notes": ["The gradients are for atoms at rest. Vzz is the tensor's principal value of largest size. A coupling is the size of eQVzz/h, for the isotope's tabulated quadrupole moment Q (Stone, IAEA, INDC(NDS)-0833, 2021, and for Bi arXiv:2503.19488). A site's number counts its element's sites in the structure's order. The gradients are calculated with harder PAW data than usual, which can change the gradients at elements other than Bi by about a tenth.", "Spin–orbit coupling is left out, which can move the gradients at and beside Bi. In our tests it moved some heavy elements' by next to nothing, and Bi's in Bi₂Se₃ by over half.", "The remaining notes are on the crystal's structure and ground state.", "With spin–orbit coupling a gap in r²SCAN is usually too narrow, so it needn't be nearer the real one than the gap without."], "structure": {"cell": {"a": 11.039, "b": 3.971, "c": 6.573, "beta": 97.07}, "sites": [["Bi", "4i", 0.124, 0, 0.3504], ["Sc", "4i", 0.3658, 0, 0.0815], ["O", "4i", 0.1651, 0, 0.0093], ["O", "4i", 0.3167, 0, 0.3782], ["O", "4i", 0.4475, 0, 0.8021]], "relaxed_in": "r²SCAN", "starting_structure": "a calculated one from the Alexandria database"}, "values": {"sites": {"Bi": {"Vzz_1e21_V_per_m2": -53.3, "asymmetry": 0.02, "Vzz_axis": "at 17° to its shortest bond (to O)", "isotope": "209Bi", "quadrupole_coupling_size_MHz": 544, "highest_NQR_line_MHz": 90.6}, "Sc": {"Vzz_1e21_V_per_m2": -2.39, "asymmetry": 0.64, "isotope": "45Sc", "quadrupole_coupling_size_MHz": 12.7, "highest_NQR_line_MHz": 2.61}, "O1": {"Vzz_1e21_V_per_m2": 3.84, "asymmetry": 0.01, "isotope": "17O", "quadrupole_coupling_size_MHz": 2.38, "highest_NQR_line_MHz": 0.714}, "O2": {"Vzz_1e21_V_per_m2": 5.67, "asymmetry": 0.53, "isotope": "17O", "quadrupole_coupling_size_MHz": 3.51, "highest_NQR_line_MHz": 1.0}, "O3": {"Vzz_1e21_V_per_m2": -3.73, "asymmetry": 0.65, "isotope": "17O", "quadrupole_coupling_size_MHz": 2.31, "highest_NQR_line_MHz": 0.646}}}, "ground_state": {"method": "r²SCAN", "program": "dft", "energy_above_hull_meV_per_atom": 38, "magnetic_order": "none"}, "notes_on_the_results": {"notes": ["By Löwdin's projections, Bi's p orbital along the axis of Vzz holds 0.64 electrons, and the two across it 0.53 each on average. These counts move charge from anions to cations, so they compare only between sites with like neighbours, and to about 0.03 electron. In our tests an imbalance of under 0.2 electron followed the gradient poorly.", "The remaining notes are on the crystal's structure and ground state.", "Another structure of this formula, one from the Materials Project in space group C2/c, lies 13 meV per atom below the crystal.", "Without spin–orbit coupling, a wide gap in r²SCAN of an oxide of Bi is typically within about 10% of the measured edge of absorption."]}, "run_times": {"this_property": ["r²SCAN single point with electric field gradients (10 atoms, 288 k-points, 800 eV cutoff): 33 s on 4 vCPUs (AMD EPYC).", "r²SCAN single point (10 atoms, 288 k-points): 21 s on 4 vCPUs (AMD EPYC).", "Together these used 3.6 vCPU-minutes."]}}